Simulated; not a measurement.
{"formula": "Sr2FeRuO6", "space_group": "Fm-3m", "property": "electric field gradients and quadrupole couplings", "method": {"name": "r²SCAN+U (U = 2.5 eV on Fe)", "program": "dft", "known_error": "In our tests on 74 crystals, none a known magnet or with a U, 83 quadrupole couplings lay typically 10% from the measured ones, but small ones can be far off, and in four salts with nearly degenerate d orbitals Fe's Mössbauer splittings were mostly 1.6 to 3 times too large."}, "notes": ["The gradients are for atoms at rest. Vzz is the tensor's principal value of largest size. A coupling is the size of eQVzz/h, for the isotope's tabulated quadrupole moment Q (Stone, IAEA, INDC(NDS)-0833, 2021).", "The remaining notes are on the crystal's structure and ground state.", "r²SCAN+U can choose the wrong magnetic order, or give one to a crystal that really has none."], "caution": "The crystal's structure or ground state is in some doubt; see the notes after the results.", "values": {"sites": {"Sr": {"Vzz_1e21_V_per_m2": -0.2, "asymmetry": 0.0, "isotope": "87Sr", "quadrupole_coupling_size_MHz": 1.49, "highest_NQR_line_MHz": 0.248}, "Fe": {"Vzz_1e21_V_per_m2": 0.161, "asymmetry": 0.0}, "Ru": {"Vzz_1e21_V_per_m2": -0.086, "asymmetry": 0.0, "isotope": "101Ru", "quadrupole_coupling_size_MHz": 0.955, "highest_NQR_line_MHz": 0.286}, "O": {"Vzz_1e21_V_per_m2": 8.24, "asymmetry": 0.0, "Vzz_axis": "along ⟨100⟩ (along its bonds to Fe and Ru)", "isotope": "17O", "quadrupole_coupling_size_MHz": 5.1, "highest_NQR_line_MHz": 1.53}}}, "structure": {"cell": {"a": 7.853}, "sites": [["Sr", "8c", 0.25, 0.25, 0.25], ["Fe", "4a", 0, 0, 0], ["Ru", "4b", 0.5, 0.5, 0.5], ["O", "24e", 0.253, 0, 0]], "relaxed_in": "r²SCAN+U (U = 2.5 eV on Fe)", "starting_structure": "a calculated one from the Materials Project"}, "ground_state": {"method": "r²SCAN+U", "program": "dft", "energy_above_hull_meV_per_atom": 0, "magnetic_order": "antiferromagnetic"}, "notes_on_the_results": {"notes": ["Among the atoms of O, Vzz lies along 6 different directions.", "By Löwdin's projections, O's p orbital along the axis of Vzz holds 1.54 electrons, and the two across it 1.73 each on average. These counts move charge from anions to cations, so they compare only between sites with like neighbours, and to about 0.03 electron. In our tests an imbalance of under 0.2 electron followed the gradient poorly.", "The gradients are those of the magnetic state, whose order, uneven filling of the orbitals or slight distortion can give a site a gradient or an asymmetry that the structure's symmetry forbids. Where it makes a site's atoms differ, the largest is given. Vzz runs from +7.60 to +8.24 at O and from −0.20 to +0.19 at Sr. An NQR line leaves out the hyperfine field of that order, which would split it.", "The remaining notes are on the crystal's structure and ground state.", "In its magnetic order, a distortion shifts atoms by up to 0.03 Å, which is averaged out in the structure that is given.", "The crystal has moments on Ru, which has no U, and in our tests on such compounds the gap in r²SCAN+U was typically a third of HSE06's.", "The ground state leaves out spin–orbit coupling, which is strong on Ru, and can change or remove the moments, and with them the order and any gap."]}, "run_times": {"this_property": ["r²SCAN+U single point with electric field gradients (20 atoms, 196 k-points, spin-polarised): 30 s on 16 vCPUs (AMD EPYC).", "r²SCAN+U single point (20 atoms, 196 k-points, spin-polarised): 45 s on 16 vCPUs (AMD EPYC).", "Together these used 20 vCPU-minutes."]}}